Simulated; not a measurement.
{"step": "CH3C(CH3)N* → CH3C(CH2)N* + H*", "face": "CoSi₂(111)", "about": "Part of a network of reactions for the thermal atomic layer deposition of CoSi2 on itself. The slab was cut from the crystal at rev-vdW-DF2's lattice (a = 5.349 Å), and is 10.7 Å thick, with its lowest 50% of atoms held and Si outermost. In rev-vdW-DF2 it had the lowest surface energy of 18 endings of 9 low-index faces that aren't polar, each in its smallest cell, at chemical potentials midway between those of the film's equilibria with its two neighbouring solids. In rev-vdW-DF2's tests of this slab with Cl, CO and an adatom, a finer k-mesh than the energies' moved an energy of adsorption by up to 0.02 eV (1.6%), a wider cell (where the site was the same) by 0.01 eV (1.2%), and more held layers by 0.09 eV (7.5%), where the percentages are of those energies' mean size.", "method": "Plane-wave PAW DFT in our DFT code. rev-vdW-DF2 made the structures and vibrations, from starts that learned potentials proposed, and r²SCAN+rVV10, optB88-vdW and RPBE are single points on those structures. optB88-vdW is close kin to rev-vdW-DF2, so their agreement shows little, and RPBE has no dispersion, so it binds large fragments too weakly. A star marks what is adsorbed. Each fragment is alone in its cell on a clean face, where a film that grows is crowded and rough. Energies are electronic, with no zero-point energy unless they say so. The slab is Co36Si72, with its lowest 54 atoms held, in a cell of 1.12 nm² by 27.5 Å, with a dipole correction. Its k-mesh is 2×2 shifted for structures and 3×3 shifted for energies, which are extrapolated from a Gaussian smearing of 0.2 eV. Each energy had a search for lower electronic states. rev-vdW-DF2's also tested for a magnet, and the other methods have spin only where it found one. Wavenumbers are with the slab held still, so by the reduced mass the stretch of a bond to one of its atoms is too low, by up to about half where that atom is much the lighter. Reactants and products are each at their lowest found, and apart, from runs that aren't among those timed here. Atoms count as bonded within 1.22 times the sum of their covalent radii plus 0.1 Å, and hollows of different stacking aren't told apart.", "search": "The learned potential PET-MAD began 18 scans and 40 guesses with the bonds half made, and refined the lowest, which it also tried at 24 other places. Another learned potential climbed from 32 copies of the lowest tops. DFT tried 3 of the lowest paths, and a lower one may exist. Moves between sites and conformers are taken to be faster than the step. One calculator jumped between all these structures, which is the likely cause of any warning on its trajectory's energy.", "known_errors": ["Against 15 barriers of small molecules on Ru, Rh, Ir and NiAl, derived from measurements (three are those of functionals that match molecular beams, one of them RPBE), the mean absolute error was 0.41 eV (46% of the mean size) in rev-vdW-DF2, 0.50 (55%) in r²SCAN+rVV10, 0.35 (39%) in optB88-vdW and 0.16 (18%) in RPBE. On average rev-vdW-DF2 put the 7 from the gas 0.56 eV (77%) too low, the 5 splittings on the surface 0.29 eV (31%) too low and the 3 recombinations 0.28 eV (22%) too high. In rev-vdW-DF2, 29 differences between them of over 0.2 eV (0.87 on average) were 58% off, and 86% had the right sign. So rev-vdW-DF2 missed our pass mark (0.2 eV and 25%, with differences under 50% off and 85% right in sign). RPBE met it. Trends between faces are barely tested. No measured case had a halogen, a precursor or a large ligand, or was on Mo or a silicide.", "A random 162 steps were searched again on PET-MAD alone, about three times as hard and from another seed. In rev-vdW-DF2 its top was over 0.1 eV lower (about 14% of a typical barrier) in 24, and that much higher in 11. Only 10 of the lower ones were converged saddles that lead to the products, and those were at most 0.5 eV lower.", "As a test of the program alone, VASP made r²SCAN+rVV10 single points on the same structures for 1099 steps of smaller fragments without spin. Its barriers differed from our DFT code's by a mean 0.004 eV (0.6% of their mean size), and by at most 0.03."], "outcome": "The top is a saddle that was converged on DFT's forces, with a negative curvature along its mode. DFT relaxations from its two sides gave the structures before and after it. Those could stop at 0.05 eV/Å, so either may be a shelf and no true minimum.", "top_above_the_reactants_eV": {"rev-vdW-DF2": 1.45, "r²SCAN+rVV10": 1.44, "optB88-vdW": 1.54, "RPBE": 1.67, "range": "0.23 eV, 15% of their mean size (0.10 eV without RPBE)"}, "reaction_energy_eV": {"rev-vdW-DF2": -0.02, "r²SCAN+rVV10": -0.17, "optB88-vdW": 0.05, "RPBE": 0.2, "range": "0.37 eV, 336% of their mean size (0.22 eV without RPBE)", "signs": "differ"}, "rates": {"about": "By transition-state theory, at kT/h over the highest in free energy of the top and the two sides, with no tunnelling, diffusion or count of equivalent paths. Where two fragments meet, a constant is per site, and is to be multiplied by both coverages. The adsorbate's atoms vibrate harmonically on a rigid slab, with imaginary modes and those under 50 cm⁻¹ raised to that, which understates the entropy of what is loosely bound.", "°C": [200, 300, 400], "forward": {"rev-vdW-DF2_zero_point_change_to_the_top_eV": -0.18, "rev-vdW-DF2_prefactor_over_the_top_at_300_°C_per_s": "7.0e+11", "log10_rate_constant_per_s": {"rev-vdW-DF2": [-1.8, 0.6, 2.3], "r²SCAN+rVV10": [-1.6, 0.8, 2.5], "optB88-vdW": [-2.7, -0.2, 1.7], "RPBE": [-4.1, -1.3, 0.7], "range": [2.5, 2.1, 1.8], "range_without_RPBE": [1.1, 1.0, 0.8]}}, "backward": {"rev-vdW-DF2_zero_point_change_to_the_top_eV": -0.07, "rev-vdW-DF2_prefactor_over_the_top_at_300_°C_per_s": "2.1e+13", "log10_rate_constant_per_s": {"rev-vdW-DF2": [-1.7, 1.0, 2.9], "r²SCAN+rVV10": [-3.2, -0.2, 1.8], "optB88-vdW": [-2.0, 0.8, 2.7], "RPBE": [-1.7, 1.0, 2.9], "range": [1.5, 1.2, 1.1], "range_without_RPBE": [1.5, 1.2, 1.1]}}}, "in_rev-vdW-DF2": {"apart": {"CH3C(CH3)N*": "N to 1 Co and 1 Si", "CH3C(CH2)N*": "C to 1 Si; N to 1 Co and 1 Si", "H*": "H to 1 Co and 1 Si"}, "along_the_path": {"before": {"eV_against_the_top_on_the_structures_mesh": -1.46, "parting_C1–H4_Å": 1.1, "bonded": "N to 1 Co and 1 Si"}, "top": {"eV_against_the_top_on_the_structures_mesh": 0.0, "parting_C1–H4_Å": 1.62, "bonded": "H to 1 Si; N to 1 Co and 1 Si"}, "after": {"eV_against_the_top_on_the_structures_mesh": -1.41, "parting_C1–H4_Å": 2.56, "bonded": "C to 1 Si; H to 1 Co; N to 1 Co and 1 Si"}}, "at_the_top": {"bonds_to_the_slab_Å": {"H4–Si(s)": [1.75], "N10–Si(s)": [1.76], "N10–Co(s)": [1.94]}, "own_bonds_Å": {"C1–C5": 1.43, "C5–C6": 1.5, "C5–N10": 1.32}, "bader_charge_e": -1.05, "bader_charges_e": {"C1": -0.15, "C5": 0.59, "C6": 0.01, "N10": -1.51}, "work_function_eV": {"clean": 5.15, "with_it": 4.3}, "d_band_centre_of_the_bonded_atoms_when_clean_eV": -1.26, "largest_move_of_a_slab_atom_Å": 0.18, "wavenumbers_cm-1": "1217i 87 104 106 146 227 289 338 479 540 606 631 798 852 935 956 999 1061 1243 1300 1343 1397 1412 1420 1461 2916 2986 3000 3037 3086", "structure_Å": "C1 0.00 0.00 2.34; H2 0.30 0.68 3.14; H3 -1.08 -0.05 2.18; H4 0.62 0.86 1.11; C5 0.75 -1.21 2.15; C6 1.96 -1.44 3.01; H7 2.69 -0.64 2.83; H8 1.69 -1.42 4.08; H9 2.43 -2.40 2.77; N10 0.47 -2.00 1.13; Si(s) -0.58 0.48 -0.11; Co(s) -0.51 -1.71 -0.51; Si(s) 1.48 -2.95 0.05"}}, "run_times": ["a search for a fragment's poses with the learned potential PET-MAD (118 atoms): 899 s on 16 vCPUs (AMD EPYC).", "a search for a step's saddles with the learned potential PET-MAD (118 atoms): 2,172 s on 16 vCPUs (Intel Xeon).", "rev-vdW-DF2 search for a saddle and its ends in our DFT code, with the learned potential PET-MAD choosing the steps (118 atoms): 777 s on 16 vCPUs (AMD EPYC).", "rev-vdW-DF2 relaxation of a slab in our DFT code (108 atoms): 32 s on 16 vCPUs (AMD EPYC).", "rev-vdW-DF2 single point on a slab in our DFT code, with a search for lower electronic states, 3 runs (108 to 118 atoms): 19 to 669 s each on 16 vCPUs (AMD EPYC, Intel Xeon).", "r²SCAN+rVV10 single point on a slab in our DFT code, with a search for lower electronic states, 2 runs (108 to 118 atoms): 115 to 167 s each on 16 vCPUs (AMD EPYC).", "optB88-vdW single point on a slab in our DFT code, with a search for lower electronic states, 2 runs (108 to 118 atoms): 45 to 62 s each on 16 vCPUs (AMD EPYC).", "RPBE single point on a slab in our DFT code, with a search for lower electronic states, 2 runs (108 to 118 atoms): 34 to 42 s each on 16 vCPUs (AMD EPYC).", "searches for saddles and their ends with a learned potential, and not DFT (118 atoms): 16 s on one shared H100.", "rev-vdW-DF2 force constants of an adsorbate by finite differences in our DFT code, 2 runs (118 atoms): 551 to 598 s each on 16 vCPUs (AMD EPYC)."]}